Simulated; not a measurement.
{"formula": "SrCuScSe3", "space_group": "P2_1/m", "property": "band gap under pressure", "method": {"name": "r²SCAN, from cells of slightly less and more volume with the shape and atoms relaxed, at 0 K", "program": "dft", "known_error": "In our tests of r²SCAN on nine mostly stiff crystals without moments, the gap's dE/d ln V was on average 1.0 eV from the measured one and its dE/dP 7 meV per GPa, though a soft crystal's error per GPa can be many times that."}, "notes": ["The remaining notes are on the crystal's structure and ground state.", "r²SCAN puts Cu's and Ag's filled d levels too high, so such a compound's gap is typically 0.6 to 1.1 eV too narrow, and can close."], "caution": "Some of these results are doubtful; see the notes after them.", "values": {"gap_slope_with_pressure_meV_per_GPa": -16.5, "gap_slope_with_log_volume_eV": 0.89, "least_direct_gap_slope_with_log_volume_eV": 0.34, "hydrostatic_bulk_modulus_GPa": 53.9}, "structure": {"cell": {"a": 8.25, "b": 3.975, "c": 8.936, "beta": 105.5}, "sites": [["Sr", "2e", 0.1986, 0.25, 0.2465], ["Cu", "2e", 0.0796, 0.25, 0.5853], ["Sc", "2e", 0.676, 0.25, 0.1618], ["Se", "2e", 0.1067, 0.25, 0.8649], ["Se", "2e", 0.5533, 0.25, 0.8432], ["Se", "2e", 0.7656, 0.25, 0.4726]], "relaxed_in": "r²SCAN", "starting_structure": "a calculated one from the Open Quantum Materials Database"}, "ground_state": {"method": "r²SCAN", "program": "dft", "energy_above_hull_meV_per_atom": 6, "band_gap_eV": 0.63, "magnetic_order": "none"}, "notes_on_the_results": {"notes": ["With 2% less and more volume (steps of 0.02 in ln V), and the shape and atoms relaxed, the pressure changes by +1.12 and −1.04 GPa, which is a bulk modulus of 53.9 GPa. Each 1% of volume changes a by 0.46%, b by 0.25% and c by 0.29%, and the angles too.", "The r²SCAN gap changes by −19 meV when squeezed and by +17 meV when stretched, so dE/d ln V is 0.89 eV and dE/dP is −16.5 meV per GPa.", "The least direct gap changes by −7 meV when squeezed and by +6 meV when stretched, so its dE/d ln V is 0.34 eV and its dE/dP is −6.3 meV per GPa.", "A slope of under 1 eV in the volume is within the method's error, so even its sign is unsure.", "The remaining notes are on the crystal's structure and ground state.", "The crystal lies 6 meV per atom above another structure of this formula, one from OQMD in space group Cmcm."]}, "run_times": {"this_property": ["r²SCAN relaxation in a fixed cell, 9 runs (12 atoms, 144 k-points): from 12 s (2 steps) to 28 s (5 steps) on 16 vCPUs (AMD EPYC), summing to 3.1 min.", "r²SCAN single point with band energies, 3 runs (12 atoms, 80 k-points, bands at 61 k-points): 11 to 13 s each on 16 vCPUs (AMD EPYC), summing to 37 s.", "Together these used 60 vCPU-minutes."]}}